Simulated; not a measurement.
{"material": "amorphous SiO₂/largely crystalline HfO₂ with an oxide layer of 75% Nd and 25% Mo", "family": "dipole layers between amorphous silica and largely crystalline hafnia", "design": {"dopant": "Nd", "codopant": "Mo", "share": 25}, "added_cations_1e14_per_cm2": {"Mo": 1.81, "Nd": 5.44}, "method": "Learned potentials made this structure. NEP89 quenched the two films, and PET-MAD relaxed them, and then, with every mass set to 25 u, melted the middle of the stack at 5000 K, held it at 3200 K for 4.5 ps, cooled it to 1400 K in 9 ps and then to 100 K, and relaxed it. r²SCAN in our DFT code at 500 eV (PAW, Γ point, dipole correction) then relaxed it for up to 12 steps, towards 0.12 eV/Å. Atoms tagged 0 stayed where the potentials put them, and those tagged 2 moved as one body. The undoped stacks' and crystalline oxides' values were calculated beforehand in our DFT code, with the same PAW files. A threshold shift is the vacuum step of a blank, which is the same stack with a layer of HfO₂, less this stack's. The learned potential is poor for open 4f shells, so it melted La in place of Nd, and only the DFT relaxation tells the two apart. There Nd is trivalent, with its 4f electrons held in the core, so their levels are left out of the gap.", "check_against_measurements": "This method missed its check: for six elements, differences between mean shifts were 0.32 V off, where 0.25 was allowed and predicting no change gives 0.44. That supports a large change's direction, and not its size. The other quantities are unchecked. No measured shift was compared for Mo. No measured shift was compared for Nd.", "limits": "There is no silicon channel, gate metal or fixed charge, and the layer was put at the interface by hand. The potentials have no explicit long-range electrostatics. PET-MAD's energies favour large dipoles more than r²SCAN's do, so it probably exaggerates differences between layers. The slab's free faces can set its gap. The melt's height is fixed by an assumed volume for each oxide, which the added thickness mostly repeats.", "note": "This is one small glass. Its step scatters from glass to glass by 0.6 to 1.2 V, depending on the layer, so only the mean of many is a prediction. A state's shares are as our DFT code divides it among the atoms, and another division would give other shares.", "caution": "Some of these results are doubtful; see the notes after them.", "zero_of_the_shifts": "The blank only adds HfO₂ to HfO₂, which should shift nothing, yet its vacuum step lies 0.26 ± 0.05 V from that of the stack with no layer, for an unknown cause. So the zero of these shifts is unsure by about that much, and those from the blank were mostly more negative than the measured ones.", "threshold_shift_of_all_cells_V": {"mean": -0.444, "standard_error": 0.076, "cells": 126, "mean_from_the_stack_with_no_layer": -0.181}, "r2SCAN": {"vacuum_step_hafnia_less_silica_eV": -1.162, "slab_gap_eV": 2.206, "highest_filled_state_shares": {"O": 0.95, "Si": 0.03, "Hf": 0.0, "Nd": 0.01, "Mo": 0.0}, "lowest_empty_state_shares": {"O": 0.4, "Si": 0.02, "Hf": 0.0, "Nd": 0.01, "Mo": 0.57}, "threshold_shift_V": -0.841, "largest_force_left_eV_per_angstrom": 0.078, "dopants": {"Mo": {"effective_coordination_number": 4.18, "oxygen_bond_angstrom": 1.794, "share_of_its_oxygens_on_Si": 0.44, "share_of_its_oxygens_on_Hf": 0.0}, "Nd": {"effective_coordination_number": 5.41, "oxygen_bond_angstrom": 2.372, "share_of_its_oxygens_on_Si": 0.39, "share_of_its_oxygens_on_Hf": 0.55}}, "Si_O_Si_bridges": 41, "oxygens_on_one_Si": 14, "O_O_bonds": 0}, "structure_from_the_learned_potentials": {"cell_angstrom": [10.5, 10.5, 30.0], "elements": "O O Si O Si Si Si O O O O Si O O O O O O O Si O Si O Si O Si Si O O Si O Si O O O O O Si O O Si O Si Si O O Si O O O O Si Si O O O Si O Si O O O O O O O O Si O Si Si O Hf O O Hf O Hf O O Hf O Hf O O O O O Hf Hf O O Hf O O O O Hf O O Hf O O O O O O O Hf Hf O O O O Hf O Hf O Hf Hf O O Hf Hf Hf O O Hf O O Hf O Hf O O O O Hf O Hf O O O O Nd O Nd Mo O Nd O O Nd O Nd O O Nd O O O Mo O O O O O", "tags": "01110001101101101001010101101101101111000100010111111011000110001001110122111111122221211221121121211211112212212122222112221121222221112211212111111111111111111111111", "positions_angstrom": [[1.367, 3.552, 9.034], [4.988, 9.533, 12.814], [6.847, 4.935, 9.532], [2.935, 0.742, 12.176], [2.68, 0.043, 7.239], [1.785, 3.06, 7.538], [7.221, 2.867, 5.923], [4.762, 7.001, 12.52], [7.233, 10.276, 14.067], [1.906, 1.447, 7.471], [1.88, 3.994, 11.697], [3.975, 8.38, 12.329], [5.672, 4.278, 8.626], [2.748, 5.506, 13.799], [3.695, 8.511, 10.732], [3.459, 10.0, 8.585], [2.383, 7.191, 15.829], [0.466, 3.497, 6.612], [2.461, 7.602, 8.564], [1.462, 0.396, 16.284], [6.526, 1.433, 5.521], [2.114, 6.955, 14.25], [8.234, 2.994, 7.275], [7.848, 0.104, 10.253], [9.153, 5.465, 6.545], [5.471, 5.693, 12.039], [5.678, 10.06, 14.22], [6.089, 9.77, 6.755], [8.695, 1.467, 9.885], [2.979, 4.242, 12.867], [8.081, 5.749, 8.863], [10.37, 9.002, 10.859], [9.954, 3.802, 10.506], [5.876, 3.805, 6.136], [0.971, 1.67, 10.811], [10.147, 7.473, 11.449], [6.082, 5.915, 10.564], [0.972, 3.248, 10.556], [10.291, 7.312, 7.858], [7.688, 7.738, 7.333], [4.943, 3.433, 7.446], [0.501, 1.364, 13.385], [8.811, 6.591, 7.666], [9.366, 3.856, 6.392], [3.839, 0.305, 6.091], [6.603, 0.568, 11.109], [5.399, 0.698, 6.488], [2.626, 0.561, 15.14], [3.227, 2.93, 13.793], [4.392, 4.439, 12.015], [2.724, 8.166, 13.332], [9.763, 6.832, 12.917], [8.712, 2.822, 10.737], [5.242, 8.067, 8.545], [7.367, 3.705, 10.471], [8.123, 9.14, 16.567], [3.756, 8.474, 9.117], [8.5, 3.417, 5.003], [6.584, 8.789, 7.923], [5.001, 1.096, 14.209], [0.093, 10.288, 15.783], [1.533, 9.385, 6.942], [3.312, 3.668, 7.236], [7.314, 9.8, 8.972], [8.71, 2.621, 12.375], [0.505, 9.265, 9.335], [5.182, 1.82, 7.678], [1.333, 0.774, 12.163], [6.651, 5.488, 13.124], [3.669, 1.757, 14.868], [1.046, 8.33, 8.121], [0.841, 9.744, 11.88], [8.386, 9.605, 23.463], [4.888, 0.541, 24.99], [9.76, 6.854, 16.373], [1.468, 0.022, 19.539], [1.302, 4.312, 17.38], [4.841, 5.338, 19.621], [6.599, 6.441, 19.345], [3.294, 9.384, 19.447], [9.971, 2.444, 20.92], [10.134, 5.473, 23.181], [1.382, 4.354, 23.467], [3.136, 0.217, 23.178], [3.135, 5.465, 23.172], [10.438, 9.24, 19.245], [10.136, 0.222, 23.17], [8.663, 1.805, 17.004], [10.135, 3.032, 17.768], [6.636, 6.941, 24.563], [1.384, 0.539, 24.991], [10.209, 3.931, 19.654], [4.954, 0.076, 19.741], [1.382, 2.981, 24.941], [1.432, 1.745, 21.088], [8.336, 3.951, 21.357], [4.881, 2.983, 24.945], [8.336, 5.288, 19.68], [3.134, 2.939, 22.985], [1.36, 6.912, 20.643], [6.659, 2.608, 20.854], [8.383, 5.793, 24.997], [8.619, 4.396, 17.748], [1.46, 9.447, 21.318], [6.607, 3.98, 19.405], [4.948, 1.465, 21.214], [10.135, 8.196, 22.984], [6.635, 8.194, 22.98], [6.641, 7.912, 20.843], [10.136, 6.943, 24.569], [4.885, 5.792, 24.986], [6.283, 9.174, 19.159], [10.136, 2.946, 22.983], [6.358, 3.02, 13.18], [3.136, 6.938, 24.56], [3.135, 8.19, 22.976], [10.137, 1.689, 24.565], [6.637, 0.222, 23.173], [6.636, 1.687, 24.568], [3.277, 2.596, 20.926], [8.343, 9.222, 21.18], [8.387, 0.54, 24.991], [1.385, 9.604, 23.462], [3.136, 1.688, 24.569], [2.964, 3.212, 17.764], [4.892, 4.034, 21.323], [8.385, 8.235, 24.936], [3.104, 7.876, 20.831], [4.885, 8.233, 24.934], [8.387, 2.981, 24.938], [4.885, 4.35, 23.466], [6.636, 5.469, 23.175], [8.386, 4.356, 23.468], [3.485, 6.805, 18.907], [4.991, 9.342, 21.381], [8.344, 6.694, 21.242], [1.388, 8.233, 24.935], [4.887, 9.604, 23.462], [8.226, 3.662, 14.971], [10.018, 7.929, 20.808], [1.388, 5.792, 24.992], [8.291, 1.427, 20.748], [6.63, 2.943, 22.987], [9.629, 6.745, 19.141], [9.11, 0.918, 14.566], [0.572, 6.798, 13.85], [1.08, 6.474, 18.057], [8.353, 7.616, 15.703], [8.891, 9.629, 10.991], [6.648, 3.273, 17.143], [3.267, 1.508, 19.106], [6.995, 6.605, 16.02], [4.867, 1.667, 11.75], [1.318, 1.933, 16.889], [8.379, 10.429, 18.658], [10.39, 1.405, 19.094], [4.578, 4.449, 17.748], [3.978, 8.362, 17.099], [2.921, 4.081, 19.681], [8.706, 7.721, 13.827], [4.796, 6.783, 21.144], [7.8, 4.01, 13.328], [4.134, 2.434, 16.253], [5.173, 9.25, 15.499], [9.16, 5.321, 12.8], [6.3, 1.424, 18.947], [2.053, 9.969, 17.486]]}, "structure_after_r2SCAN": {"cell_angstrom": [10.5, 10.5, 30.0], "elements": "O O Si O Si Si Si O O O O Si O O O O O O O Si O Si O Si O Si Si O O Si O Si O O O O O Si O O Si O Si Si O O Si O O O O Si Si O O O Si O Si O O O O O O O O Si O Si Si O Hf O O Hf O Hf O O Hf O Hf O O O O O Hf Hf O O Hf O O O O Hf O O Hf O O O O O O O Hf Hf O O O O Hf O Hf O Hf Hf O O Hf Hf Hf O O Hf O O Hf O Hf O O O O Hf O Hf O O O O Nd O Nd Mo O Nd O O Nd O Nd O O Nd O O O Mo O O O O O", "tags": "01110001101101101001010101101101101111000100010111111011000110001001110122111111122221211221121121211211112212212122222112221121222221112211212111111111111111111111111", "positions_angstrom": [[1.367, 3.552, 9.034], [5.066, 9.498, 12.773], [6.836, 4.959, 9.532], [2.973, 0.797, 12.041], [2.68, 0.043, 7.239], [1.785, 3.06, 7.538], [7.221, 2.867, 5.923], [4.711, 6.979, 12.494], [7.317, 10.344, 14.004], [1.906, 1.447, 7.471], [1.856, 4.017, 11.69], [3.994, 8.396, 12.314], [5.672, 4.278, 8.626], [2.79, 5.5, 13.808], [3.686, 8.515, 10.724], [3.459, 10.0, 8.585], [2.321, 7.237, 15.776], [0.466, 3.497, 6.612], [2.461, 7.602, 8.564], [1.382, 0.505, 16.044], [6.526, 1.433, 5.521], [2.116, 6.957, 14.196], [8.234, 2.994, 7.275], [7.832, 0.168, 10.218], [9.153, 5.465, 6.545], [5.458, 5.701, 12.009], [5.772, 10.064, 14.152], [6.089, 9.77, 6.755], [8.661, 1.531, 9.796], [2.975, 4.249, 12.843], [8.081, 5.749, 8.863], [10.364, 9.072, 10.854], [9.937, 3.844, 10.46], [5.876, 3.805, 6.136], [0.912, 1.691, 10.785], [10.111, 7.534, 11.377], [6.05, 5.947, 10.53], [0.946, 3.269, 10.552], [10.291, 7.312, 7.858], [7.688, 7.738, 7.333], [4.943, 3.433, 7.446], [0.612, 1.468, 13.366], [8.811, 6.591, 7.666], [9.366, 3.856, 6.392], [3.839, 0.305, 6.091], [6.584, 0.662, 11.045], [5.399, 0.698, 6.488], [2.713, 0.499, 15.057], [3.265, 2.918, 13.731], [4.385, 4.432, 11.966], [2.749, 8.2, 13.334], [9.766, 6.871, 12.837], [8.706, 2.849, 10.702], [5.242, 8.067, 8.545], [7.356, 3.753, 10.5], [8.199, 9.166, 16.588], [3.756, 8.474, 9.117], [8.5, 3.417, 5.003], [6.584, 8.789, 7.923], [5.045, 1.086, 14.103], [0.069, 10.303, 15.525], [1.533, 9.385, 6.942], [3.312, 3.668, 7.236], [7.314, 9.8, 8.972], [8.728, 2.628, 12.332], [0.505, 9.265, 9.335], [5.182, 1.82, 7.678], [1.373, 0.821, 12.128], [6.636, 5.517, 13.089], [3.722, 1.733, 14.781], [1.046, 8.33, 8.121], [0.85, 9.789, 11.883], [8.42, 9.845, 23.222], [4.922, 0.781, 24.749], [9.986, 6.973, 16.285], [1.464, 0.275, 19.343], [1.339, 4.415, 17.106], [4.884, 5.59, 19.35], [6.633, 6.697, 19.109], [3.352, 9.65, 19.176], [10.006, 2.735, 20.665], [10.167, 5.713, 22.941], [1.415, 4.594, 23.226], [3.17, 0.457, 22.938], [3.168, 5.704, 22.931], [10.391, 9.553, 19.122], [10.17, 0.462, 22.93], [8.687, 1.912, 16.766], [10.159, 3.209, 17.497], [6.67, 7.18, 24.323], [1.418, 0.779, 24.751], [10.295, 4.218, 19.396], [5.004, 0.318, 19.514], [1.415, 3.221, 24.7], [1.458, 2.017, 20.863], [8.376, 4.203, 21.105], [4.915, 3.223, 24.704], [8.365, 5.537, 19.426], [3.167, 3.179, 22.744], [1.407, 7.169, 20.424], [6.69, 2.86, 20.612], [8.417, 6.033, 24.757], [8.631, 4.53, 17.554], [1.564, 9.705, 21.09], [6.616, 4.239, 19.17], [4.977, 1.719, 20.972], [10.168, 8.436, 22.744], [6.669, 8.434, 22.74], [6.678, 8.152, 20.617], [10.169, 7.183, 24.328], [4.919, 6.031, 24.746], [6.386, 9.464, 19.007], [10.17, 3.186, 22.743], [6.38, 3.057, 13.177], [3.17, 7.178, 24.319], [3.169, 8.43, 22.735], [10.17, 1.929, 24.324], [6.671, 0.462, 22.932], [6.67, 1.927, 24.328], [3.306, 2.865, 20.68], [8.368, 9.462, 20.996], [8.42, 0.78, 24.75], [1.419, 9.844, 23.222], [3.169, 1.928, 24.328], [3.013, 3.38, 17.52], [4.912, 4.289, 21.068], [8.418, 8.475, 24.696], [3.157, 8.146, 20.583], [4.918, 8.472, 24.693], [8.421, 3.221, 24.698], [4.918, 4.59, 23.225], [6.67, 5.709, 22.934], [8.419, 4.596, 23.228], [3.507, 7.075, 18.638], [4.988, 9.579, 21.146], [8.362, 6.927, 21.013], [1.421, 8.473, 24.694], [4.92, 9.844, 23.222], [8.284, 3.745, 14.905], [10.029, 8.158, 20.58], [1.421, 6.032, 24.752], [8.329, 1.699, 20.483], [6.664, 3.182, 22.747], [9.682, 6.977, 18.935], [9.125, 1.079, 14.445], [0.617, 6.748, 13.692], [1.178, 6.461, 18.012], [8.527, 7.687, 15.675], [8.908, 9.755, 10.987], [6.686, 3.418, 16.982], [3.271, 1.754, 18.882], [7.268, 6.559, 15.96], [4.918, 1.781, 11.802], [1.262, 2.071, 16.523], [8.4, 10.663, 18.448], [10.43, 1.676, 18.857], [4.604, 4.608, 17.492], [3.715, 8.685, 16.864], [2.925, 4.344, 19.414], [8.775, 7.776, 13.777], [4.82, 7.017, 20.884], [7.822, 4.065, 13.266], [4.209, 2.424, 16.148], [5.29, 9.29, 15.457], [9.14, 5.369, 12.692], [6.326, 1.69, 18.692], [1.909, 10.166, 17.341]]}, "notes_on_the_results": {"known_limit": "Where our DFT code holds a lanthanide's 4f shell in the core, it uses pslibrary's PAW files with an added f projector. That projector was set by agreement with VASP, so a repeat in VASP isn't wholly independent. "}, "run_times": ["melt and quench of 2 cells with the learned potential PET-MAD, 64 runs (167 atoms): 3,159 to 6,174 s each on 4 vCPUs (AMD EPYC).", "r²SCAN relaxation in our DFT code, 128 runs (167 atoms): 173 to 892 s each on 16 vCPUs (AMD EPYC, Intel Xeon).", "HSE06 single point in our DFT code, 4 runs (167 atoms): 528 to 905 s each on 16 vCPUs (AMD EPYC)."]}